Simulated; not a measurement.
{"formula": "YCoSiN", "space_group": "P4/nmm", "property": "relaxed structure and formation energy", "method": {"name": "r²SCAN", "program": "dft", "known_error": "On compounds other than oxides and halides in our tests, it missed measured formation enthalpies by 0.06 eV per atom and volumes by 1.6% on average. Its competing phases and elements may have used any of our builds. Put on one zero, their energies agreed within 0.13 meV per atom in nine of ten, but about one magnetic run in fifty ended in another state."}, "notes": ["A learned potential took the relaxation's first steps, and DFT finished it. No distortion of lower symmetry was looked for, except any that an order of spins or orbitals brings, so the crystal may be unstable against one.", "The hull is built from a list of measured and predicted phases of these elements, in the same method. Most of those were relaxed by a learned potential and then loosely by DFT, which in a few left the potential's cell as it was.", "In our tests the cohesive energies of 22 transition metals missed by 0.4 eV per atom on average, and a compound carries its elements' errors in proportion.", "The states at the Fermi level are averaged over about 0.1 eV.", "Our list of phases has no other structure of this formula, so none was compared."], "structure": {"origin_choice": 2, "cell": {"a": 3.668, "c": 8.014}, "sites": [["Y", "2c", 0.25, 0.25, 0.341], ["Co", "2a", 0.75, 0.25, 0], ["Si", "2c", 0.25, 0.25, 0.8474], ["N", "2c", 0.25, 0.25, 0.6276]], "relaxed_in": "r²SCAN", "before_relaxation": {"source": "a calculated one from the Alexandria database", "space_group": "P4/nmm", "origin_choice": 2, "cell": {"a": 3.695, "c": 8.072}, "sites": [["Y", "2c", 0.25, 0.25, 0.3416], ["Co", "2a", 0.75, 0.25, 0], ["Si", "2c", 0.25, 0.25, 0.8463], ["N", "2c", 0.25, 0.25, 0.627]]}}, "values": {"formation_energy_eV_per_atom": -1.175, "energy_above_hull_meV_per_atom": 44, "cohesive_energy_eV_per_atom": 5.75, "band_gap_eV": 0.0, "states_at_fermi_level_per_eV_per_atom": 0.45, "unenhanced_sommerfeld_coefficient_mJ_per_K2_per_mol_of_atoms": 1.07, "density_g_per_cm3": 5.85, "volume_Å3_per_atom": 13.48, "magnetic_order": "none", "dimensions_of_bonding": 3, "is_polar": false, "nearest_neighbours_Å": {"Si–N": 1.76, "Co–Si": 2.2, "Y–N": 2.3}, "neighbours": {"Y": "5 N (1 at 2.30 and 4 at 2.61 Å), 4 Si at 3.00 Å, 4 Co at 3.29 Å and 8 Y (4 at 3.64 and 4 at 3.67 Å)", "Co": "4 Si at 2.20 Å and 4 Co at 2.59 Å", "Si": "1 N at 1.76 Å, 4 Co at 2.20 Å and 4 Y at 3.00 Å", "N": "1 Si at 1.76 Å and 5 Y (1 at 2.30 and 4 at 2.61 Å) [NSiY₅ octahedron, uneven bonds, angles 84 to 96°]"}, "shortest_distances_of_other_pairs_Å": {"Si–Si": 3.56}, "lowest_mixture_of_other_formulas": [{"formula": "CoSi", "space_group": "P2_13", "share_of_atoms": 0.5, "formation_energy_eV_per_atom": -0.479, "structure_is_from": "the Materials Project"}, {"formula": "YN", "space_group": "Fm-3m", "share_of_atoms": 0.5, "formation_energy_eV_per_atom": -1.959, "structure_is_from": "the Materials Project"}], "energy_above_that_mixture_meV_per_atom": 44}, "notes_on_the_results": {"notes": ["Through its 5 N, Y shares edges with 8 Y, and corners with 4 Y (Y–N–Y 169°). That count leaves out Co and Si.", "The formation energy is relative to hcp Y (ferromagnetic in r²SCAN, unlike the real metal; the moments lower that metal by about 40 meV per Y atom), ferromagnetic fcc Co (lower in r²SCAN than its usual form), diamond Si and N₂ molecules.", "No lower state came from starting with parallel or opposed spins."]}, "run_times": {"relaxation_and_ground_state": ["The learned potential PET-OMat, first guess at the structure, which DFT may not use (8 atoms): 7 s on 4 vCPUs (AMD EPYC).", "r²SCAN single point, 11 runs: from 6 s (8 atoms, 294 k-points, light settings) to 29 s (16 atoms, 196 k-points, spin-polarised, light settings) on 4 vCPUs (AMD EPYC), summing to 2.4 min.", "r²SCAN single point, 2 runs (16 atoms, spin-polarised, light settings): 9 s (147 k-points) and 15 s (150 k-points) on 16 vCPUs (AMD EPYC).", "r²SCAN relaxation (8 atoms, 384 k-points, 6 steps): 15 s on 4 vCPUs (AMD EPYC).", "r²SCAN single point with band energies (8 atoms, 432 k-points, bands at 205 k-points): 17 s on 4 vCPUs (AMD EPYC).", "Together these used 19 vCPU-minutes."]}}